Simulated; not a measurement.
{"property": "hyperfine couplings of a paramagnetic defect, as ESR and ENDOR would see them", "host": "cubic BN", "formula": "BN", "defect": "C on a site of N next to C on a site of N", "symbol": "C_N–C_N", "charge": 1, "spin_S": "1/2", "method": "Every coupling is calculated by DFT, and not measured, in the plane-wave PAW program VASP 6.6.1 (a patched build), with the tensors as in Szász, Hornos, Marsman and Gali (Phys. Rev. B 88, 075202). Each is under its method's name: the screened hybrid HSE06; DD-PBE0, an unscreened hybrid with a share of 1/ε∞ = 0.224 of exact exchange (with ε∞ from r²SCAN in our DFT code); the meta-GGA r²SCAN; or the GGA PBEsol. With less exact exchange a trapped carrier tends to spread further. The cell has 216 sites, on r²SCAN's lattice from our DFT code, with the Γ point alone, a cutoff of 400 eV and the PAW files B, C and N. The starting structure and the spin came from an earlier search over sites, shapes and spins, in r²SCAN and HSE06 in our DFT code. HSE06 relaxed it at that spin, aiming at forces under 0.05 eV/Å. Each method was then made self-consistent at that one structure and spin, from HSE06's orbitals. The contact term includes VASP's perturbative term for the core's polarisation at B, C and N, which VASP finds with a GGA's potential in every method. The calculation is scalar-relativistic, with no spin–orbit coupling, and so has no g shift and no orbital term. It has no vibrations either. Nuclear spins, moments and abundances are from EasySpin's table, after Stone (IAEA INDC(NDS)-0658 and 0650).", "lab_check": "For nuclei other than transition-metal guests' own, the method passed its check against 73 measured couplings of 45 centres: HSE06's median error in a coupling's size was 7%, with 65 within 30%. DD-PBE0's was 7%, r²SCAN's 10% and PBEsol's 19%. HSE06's median error in 16 measured quadrupole couplings' sizes was 8%, and 58 of 71 centres had the point group of their source's model. Signs weren't checked, and many of the measured values were read from abstracts or from others' tables. Another 8 measured centres have no finished calculation.", "known_error": "In tests in HSE06 on a few centres, the largest coupling of the atom with the most spin changed by up to 7% in a cell twice as large (5 centres, in SiC, AlN, Si₃N₄ and HfO₂), by up to 3% with a higher cutoff and finer grids (9 centres), and by under 1% when relaxed further (10). In the first two of those tests, weaker couplings changed by up to 11% and 6%. All of those were at the Γ point. For five more centres in smaller cells of InGaZnO₄, In₂O₃ and ZnO, three of them at a mean-value point, the higher cutoff and finer grids changed none by over 4%. In narrower gaps the spin reaches further, and the errors are larger: for Se⁺ in Si, in PBEsol, 512 sites on a mesh changed the nearest Si's coupling by about 20%, and a weaker one by over a factor of two. Each PAW file was tested on a few small radicals or free ions, against all-electron X2C in PySCF in the same functional, with the coupling's operator by our own code. Each isotope below has VASP's error in a for the worst test with s-like spin, and for the worst with pure p or d spin, whose a comes from polarisation alone, where there was such a test. Those errors are percentages of the all-electron HSE06 value, and a positive one lies on the side away from zero. With p or d spin, much of r²SCAN's and PBEsol's difference from HSE06 in a is this error in the core's treatment, so b and the atoms' spins compare the functionals more fairly. The field gradients weren't tested in that way. Quadrupole couplings of B, Zn, Ga, Ge and In may be somewhat off. Searching 61 defects again, with three times the random moves, found a lower state at 7 of their 183 stable charges (4%).", "definitions": "Couplings are for H = S·A·I, with the state's whole spin S, and include the sign of the isotope's magnetic moment. The isotropic part a is the contact term. The axial part b is half of the dipolar principal value of largest size, so an axial tensor has a + 2b along its axis and a − b across it. At g = 2, 28.0 MHz splits a line by 1 mT. Vzz is the electric field gradient's principal value of largest size, and η is |Vxx − Vyy|/|Vzz|. In the methods other than HSE06, b and Vzz are from the principal values whose axes lie nearest to HSE06's. An atom's spin is the net spin, in electrons, of all the space that is nearer to it than to any other atom, so a vacancy's is shared among its neighbours. The parts by angular momentum are those within its PAW sphere, which misses much of a diffuse orbital and can take in some of a neighbour's. Places are in Å from the defect's middle. They and the axes are in the Cartesian frame of the primitive cell below. A small v is a vacancy.", "structure_in_HSE06": {"in_words": "One C lies on a 4-fold site of N, with 4 B at 1.57 to 1.93 Å. One C lies on a 4-fold site of N, with 4 B at 1.57 to 1.93 Å. Those two atoms are 2.12 Å apart.", "atoms_as_element_x_y_z_spin": ["C -0.75 0.75 0.00 0.16", "C 0.75 -0.75 0.00 0.16", "B -0.04 -1.83 -0.82 0.00", "B 1.83 0.04 -0.82 0.00", "B -1.83 -0.04 -0.82 0.00", "B 0.04 1.83 -0.82 0.00", "B 0.00 0.00 1.19 -0.02", "B -1.86 1.86 1.12 0.04", "B 1.86 -1.86 1.12 0.04"]}, "spin_on_all_atoms_by_element": {"HSE06": {"B": 0.12, "C": 0.33, "N": 0.56}, "DD-PBE0": {"B": 0.12, "C": 0.32, "N": 0.56}, "r²SCAN": {"B": 0.09, "C": 0.26, "N": 0.66}, "PBEsol": {"B": 0.14, "C": 0.2, "N": 0.66}}, "isotopes": {"¹³C": {"I": "1/2", "γ/2π_MHz/T": 10.708, "natural_abundance_percent": 1.07, "tests_on_radicals": {"with s-like spin": {"all_electron_a_in_HSE06_MHz": 288, "VASP's_error_percent": {"HSE06": 1, "r²SCAN": 9, "PBEsol": 5}}, "with pure p spin": {"all_electron_a_in_HSE06_MHz": 83.2, "VASP's_error_percent": {"HSE06": 5, "r²SCAN": 40, "PBEsol": 19}}, "VASP's_error_in_b_in_HSE06_percent": 3}}, "¹⁴N": {"I": "1", "γ/2π_MHz/T": 3.078, "Q_barn": 0.02044, "natural_abundance_percent": 99.632, "tests_on_radicals": {"with s-like spin": {"all_electron_a_in_HSE06_MHz": 127, "VASP's_error_percent": {"HSE06": 2, "r²SCAN": 13, "PBEsol": 5}}, "with pure p spin": {"all_electron_a_in_HSE06_MHz": 26.2, "VASP's_error_percent": {"HSE06": 6, "r²SCAN": 67, "PBEsol": 22}}, "VASP's_error_in_b_in_HSE06_percent": 3}}, "¹¹B": {"I": "3/2", "γ/2π_MHz/T": 13.663, "Q_barn": 0.04059, "natural_abundance_percent": 80.1, "tests_on_radicals": {"with s-like spin": {"all_electron_a_in_HSE06_MHz": 375, "VASP's_error_percent": {"HSE06": 1, "r²SCAN": 2, "PBEsol": 4}}, "with pure p spin": {"all_electron_a_in_HSE06_MHz": -22.0, "VASP's_error_percent": {"HSE06": 99, "r²SCAN": -81, "PBEsol": 5}}, "VASP's_error_in_b_in_HSE06_percent": 2}}}, "about_the_shells": "No symmetry was imposed on the runs. The approximate point group has those of the crystal's operations that keep the nearby atoms within 0.07 Å (0.2 Å in a flexible network, if its bonds match), and the main spins and their couplings within 15%, in HSE06 or on a mesh if one was run. Spins and tensors are averaged over it, since the supercell and its k-point often have less symmetry than the defect. Where they split like nuclei by more than that, the group found is too low. A shell is the nuclei of one element that lie about as far from the defect's middle and whose principal values match within about 5% of the largest, by symmetry or by chance. Its values are their mean, and its place, neighbours and axis are those of one of them. Only the defect's own atoms, those with the most spin and the most strongly coupled are given, and none that lies nearly as close to the defect's image in the next cell. The values are for one frozen structure, whose spin can be gathered on fewer atoms than ESR finds. A real centre that hops or tunnels between like distortions shows their average, and one on another of the host's sites may differ.", "approximate_point_group": "C2v", "shells": [{"nucleus": "¹³C", "count": 2, "role": "the defect's own and the one with the most spin in HSE06", "place_Å": "-0.75 0.75 0.00", "neighbours": "3 B at 1.57 to 1.59 Å", "spin_on_each_atom": {"HSE06": 0.163, "DD-PBE0": 0.159, "r²SCAN": 0.128, "PBEsol": 0.102}, "spin_in_its_sphere_in_HSE06": {"s": 0.004, "p": 0.102}, "isotropic_a_MHz": {"HSE06": 5.35, "DD-PBE0": 5.22, "r²SCAN": 17.8, "PBEsol": 6.57}, "core's_part_of_a_in_HSE06_MHz": -21.2, "axial_b_MHz": {"HSE06": 22.9, "DD-PBE0": 22.1, "r²SCAN": 17.7, "PBEsol": 12.4}, "principal_values_in_HSE06_MHz": [51.1, -21.6, -13.5], "axis_of_b_in_HSE06": "-0.35 0.35 0.87"}, {"nucleus": "¹⁴N", "count": 2, "place_Å": "-0.93 -0.93 -1.75", "from_the_nearest_atom_with_the_most_spin_Å": 2.43, "neighbours": "4 B at 1.54 to 1.57 Å", "spin_on_each_atom": {"HSE06": 0.077, "DD-PBE0": 0.076, "r²SCAN": 0.067, "PBEsol": 0.056}, "spin_in_its_sphere_in_HSE06": {"s": 0.005, "p": 0.061}, "isotropic_a_MHz": {"HSE06": 11.1, "DD-PBE0": 10.6, "r²SCAN": 10.3, "PBEsol": 5.99}, "core's_part_of_a_in_HSE06_MHz": -4.65, "axial_b_MHz": {"HSE06": 4.55, "DD-PBE0": 4.51, "r²SCAN": 4.01, "PBEsol": 3.39}, "principal_values_in_HSE06_MHz": [20.2, 6.81, 6.21], "axis_of_b_in_HSE06": "0.23 0.23 0.95", "quadrupole_coupling_eQVzz/h_MHz": {"HSE06": 0.28, "DD-PBE0": 0.27, "r²SCAN": 0.17, "PBEsol": 0.12}, "η_in_HSE06": 0.89}, {"nucleus": "¹¹B", "count": 1, "place_Å": "0.00 0.00 1.18", "from_the_nearest_atom_with_the_most_spin_Å": 1.59, "neighbours": "2 N at 1.51 Å and 2 C at 1.59 Å", "spin_on_each_atom": {"HSE06": -0.017, "DD-PBE0": -0.015, "r²SCAN": -0.007, "PBEsol": 0.007}, "spin_in_its_sphere_in_HSE06": {"s": -0.002, "p": -0.02}, "isotropic_a_MHz": {"HSE06": -7.81, "DD-PBE0": -7.33, "r²SCAN": -6.48, "PBEsol": -1.23}, "core's_part_of_a_in_HSE06_MHz": 3.58, "axial_b_MHz": {"HSE06": -2.07, "DD-PBE0": -1.94, "r²SCAN": -1.38, "PBEsol": -0.37}, "principal_values_in_HSE06_MHz": [-12.0, -7.8, -3.66], "quadrupole_coupling_eQVzz/h_MHz": {"HSE06": 0.88, "DD-PBE0": 0.87, "r²SCAN": 0.77, "PBEsol": 0.66}, "η_in_HSE06": 0.07}, {"nucleus": "¹¹B", "count": 4, "place_Å": "1.83 0.04 -0.82", "from_the_nearest_atom_with_the_most_spin_Å": 1.57, "neighbours": "3 N at 1.56 to 1.57 Å and 1 C at 1.57 Å", "spin_on_each_atom": {"HSE06": 0.003, "DD-PBE0": 0.003, "r²SCAN": 0.002, "PBEsol": 0.005}, "spin_in_its_sphere_in_HSE06": {"s": -0.001, "p": 0.002}, "isotropic_a_MHz": {"HSE06": -7.69, "DD-PBE0": -7.43, "r²SCAN": -7.9, "PBEsol": -4.21}, "core's_part_of_a_in_HSE06_MHz": -0.34, "axial_b_MHz": {"HSE06": 1.14, "DD-PBE0": 1.12, "r²SCAN": 0.95, "PBEsol": 0.79}, "principal_values_in_HSE06_MHz": [-9.72, -7.95, -5.42], "axis_of_b_in_HSE06": "0.67 0.47 -0.57", "quadrupole_coupling_eQVzz/h_MHz": {"HSE06": -1.02, "DD-PBE0": -1.03, "r²SCAN": -1.13, "PBEsol": -1.11}, "η_in_HSE06": 0.12}, {"nucleus": "¹¹B", "count": 2, "place_Å": "-1.86 1.86 1.12", "from_the_nearest_atom_with_the_most_spin_Å": 1.93, "neighbours": "3 N at 1.51 to 1.53 Å", "spin_on_each_atom": {"HSE06": 0.04, "DD-PBE0": 0.038, "r²SCAN": 0.028, "PBEsol": 0.021}, "spin_in_its_sphere_in_HSE06": {"s": 0.001, "p": 0.023}, "isotropic_a_MHz": {"HSE06": -2.32, "DD-PBE0": -2.05, "r²SCAN": 0.71, "PBEsol": 0.17}, "core's_part_of_a_in_HSE06_MHz": -4.02, "axial_b_MHz": {"HSE06": 4.15, "DD-PBE0": 4.02, "r²SCAN": 3.14, "PBEsol": 2.2}, "principal_values_in_HSE06_MHz": [-6.5, -6.44, 5.99], "axis_of_b_in_HSE06": "-0.55 0.55 0.62", "quadrupole_coupling_eQVzz/h_MHz": {"HSE06": 2.55, "DD-PBE0": 2.53, "r²SCAN": 2.33, "PBEsol": 2.07}, "η_in_HSE06": 0.1}, {"nucleus": "¹¹B", "count": 2, "place_Å": "-1.83 -1.83 -2.62", "from_the_nearest_atom_with_the_most_spin_Å": 3.83, "neighbours": "4 N at 1.54 to 1.56 Å", "spin_on_each_atom": {"HSE06": 0.012, "DD-PBE0": 0.012, "r²SCAN": 0.01, "PBEsol": 0.009}, "spin_in_its_sphere_in_HSE06": {"s": 0.001, "p": 0.01}, "isotropic_a_MHz": {"HSE06": 1.89, "DD-PBE0": 1.91, "r²SCAN": 1.22, "PBEsol": 1.41}, "core's_part_of_a_in_HSE06_MHz": -1.65, "axial_b_MHz": {"HSE06": 2.08, "DD-PBE0": 2.06, "r²SCAN": 1.8, "PBEsol": 1.51}, "principal_values_in_HSE06_MHz": [6.05, -0.29, -0.1], "axis_of_b_in_HSE06": "0.56 0.56 0.61", "quadrupole_coupling_eQVzz/h_MHz": {"HSE06": 0.1, "DD-PBE0": 0.1, "r²SCAN": 0.1, "PBEsol": 0.09}}, {"nucleus": "¹⁴N", "count": 4, "place_Å": "2.70 -0.89 1.92", "from_the_nearest_atom_with_the_most_spin_Å": 2.74, "neighbours": "4 B at 1.51 to 1.59 Å", "spin_on_each_atom": {"HSE06": 0.02, "DD-PBE0": 0.02, "r²SCAN": 0.018, "PBEsol": 0.015}, "spin_in_its_sphere_in_HSE06": {"s": 0.001, "p": 0.017}, "isotropic_a_MHz": {"HSE06": 1.36, "DD-PBE0": 1.28, "r²SCAN": 1.73, "PBEsol": 0.53}, "core's_part_of_a_in_HSE06_MHz": -1.29, "axial_b_MHz": {"HSE06": 1.41, "DD-PBE0": 1.38, "r²SCAN": 1.22, "PBEsol": 1.0}, "principal_values_in_HSE06_MHz": [4.17, -0.08, -0.01], "axis_of_b_in_HSE06": "0.60 -0.16 0.78", "quadrupole_coupling_eQVzz/h_MHz": {"HSE06": 0.42, "DD-PBE0": 0.41, "r²SCAN": 0.39, "PBEsol": 0.38}, "η_in_HSE06": 0.88}, {"nucleus": "¹¹B", "count": 1, "place_Å": "0.00 0.00 -2.62", "from_the_nearest_atom_with_the_most_spin_Å": 2.82, "neighbours": "4 N at 1.56 to 1.57 Å", "spin_on_each_atom": {"HSE06": -0.003, "DD-PBE0": -0.003, "r²SCAN": -0.003, "PBEsol": -0.001}, "spin_in_its_sphere_in_HSE06": {"s": -0.001, "p": -0.003}, "isotropic_a_MHz": {"HSE06": -3.34, "DD-PBE0": -3.23, "r²SCAN": -3.9, "PBEsol": -1.75}, "core's_part_of_a_in_HSE06_MHz": 0.53, "axial_b_MHz": {"HSE06": -0.42, "DD-PBE0": -0.41, "r²SCAN": -0.32, "PBEsol": -0.28}, "principal_values_in_HSE06_MHz": [-4.17, -3.25, -2.58], "axis_of_b_in_HSE06": "0.71 -0.71 0.00", "quadrupole_coupling_eQVzz/h_MHz": {"HSE06": -0.14, "DD-PBE0": -0.14, "r²SCAN": -0.11, "PBEsol": -0.09}}], "agreement_between_methods": {"about": "Each is against HSE06. The overlap is 1 − Σ|s − s′|/Σ(|s| + |s′|) over all atoms, and is 1 where their spins are the same. The counts and the mean are over the shells above that have a principal value of 5 MHz or more in HSE06, and the mean is of the changes' sizes, in the principal value whose axis lies nearest to that of HSE06's largest. DD-PBE0 has nearly HSE06's share of exact exchange in this host, so their agreement is little test.", "DD-PBE0": {"overlap_of_the_atoms'_spins": 0.99, "shells_with_the_same_sign_of_a": "6 of 6", "same_strongest_shell": true, "mean_change_in_the_largest_principal_value_percent": 4}, "r²SCAN": {"overlap_of_the_atoms'_spins": 0.86, "shells_with_the_same_sign_of_a": "5 of 6", "same_strongest_shell": true, "mean_change_in_the_largest_principal_value_percent": 20}, "PBEsol": {"overlap_of_the_atoms'_spins": 0.77, "shells_with_the_same_sign_of_a": "5 of 6", "same_strongest_shell": true, "mean_change_in_the_largest_principal_value_percent": 49}}, "host_crystal": {"space_group": "F-43m", "primitive_cell_Å": ["1.8049 -1.8049 0.0000", "-1.8049 0.0000 -1.8049", "1.8049 1.8049 0.0000"], "supercell_matrix": [[-3, 0, 3], [-3, 0, -3], [-3, -6, -3]], "nearest_image_Å": 10.8}, "run_times": ["a rough start in PBEsol or PBEsol+U, an HSE06 relaxation, and the couplings in HSE06 and then in the three other methods, in VASP (216 atoms): 2,655 s on 16 vCPUs (AMD EPYC)."]}